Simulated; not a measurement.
{"formula": "WSeS", "space_group": "P-3m1", "property": "point defect", "of": {"defect": "F on Se's site"}, "method": {"name": "DD-RSH-CAM supercell at one k-point, with the atoms held where r²SCAN+rVV10 left them after a search in PBEsol, and corrected for its size", "program": "VASP 6.6.1, with our DFT code for the band gap and the permittivities, and pydefect 0.10.1 for the correction", "known_error": "Seventeen donors' levels were 0.19 eV from measured ones on average, but the six deeper than 0.1 eV were 0.4 off and the worst 1.7."}, "notes": ["Charges from +1 to −1 were calculated, in a supercell of 54 atoms whose images lie 9.7 Å apart. There, at one mean-value k-point, away from Γ, VASP relaxed eight defect structures with PBEsol, and then, with r²SCAN+rVV10, the best at each charge that the defect held. A relaxation stops, often at its first step in the second functional, once it is predicted to gain under 4 meV more in the first or 8 meV in the second, and that gain is counted. One that runs out of steps may have up to 50 meV left. The size correction (after Kumagai and Oba) uses a static permittivity of 5.9 to 14.1 by axis.", "Only the nearest neighbours are listed, so longer bonds may be left out."], "caution": "The crystal's structure or ground state is in some doubt; see the notes after the results.", "values": {"host_band_gap_eV": 1.4, "stable_charges": [1, 0], "transition_levels": [{"charges": "+1/0", "above_valence_band_eV": 0.49, "below_conduction_band_eV": 0.92}]}, "structure": {"cell": {"a": 3.234, "c": 12.83}, "sites": [["W", "2d", "1/3", "2/3", 0.2402], ["Se", "2d", "1/3", "2/3", 0.6274], ["S", "2d", "1/3", "2/3", 0.879]], "relaxed_in": "r²SCAN+rVV10", "starting_structure": "a calculated one from the Materials Project"}, "ground_state": {"method": "r²SCAN+rVV10", "program": "our DFT code", "energy_above_hull_meV_per_atom": 11, "magnetic_order": "none"}, "notes_on_the_results": {"notes": ["VASP then ran DD-RSH-CAM on three of the defect's structures and on the perfect cell, with the atoms held. Those are the states that were stable in r²SCAN or might become so, and the hybrid hasn't tested any other charge. The valence-band top is the perfect cell's highest level, moved by r²SCAN's step from its k-point to the true top, and the gap of 1.4 eV is DD-RSH-CAM's by our DFT code. These values leave out spin–orbit coupling, which narrows the ground state's gap by 0.05 eV. DD-RSH-CAM's share of exact exchange falls from 100% at short range to 9% at long range, which is the inverse of the crystal's electronic permittivity, and is half way between at 0.4 Å. Where a band edge is made of d levels whose shell isn't full, DD-RSH-CAM's gap can be far too wide: by 1 to 3 eV in the monoxides from MnO to NiO (Liu et al., 2020, J. Phys.: Condens. Matter 32, 015502). In our tests it is 0.7 eV too wide in TiO₂, whose shell is empty, and in LiCoO₂, whose cobalt has no moment, it is 6.5 eV where HSE06 gives 4.2.", "As the Fermi level rises through the gap, the defect's charge goes from +1 to 0. (+1/0) lies 0.49 eV above the valence-band top and 0.92 eV below the conduction-band bottom. No negative state was found to be stable in the gap (though the crossing (0/−1) lies only 0.04 eV inside the conduction band).", "Counting from the valence-band top, the study from r²SCAN+rVV10's energies, in HSE06's gap of 1.4 eV, has (+1/0) at 0.54 eV; (0/−1) at 1.29 eV. That puts (+1/0) 0.85 eV and (0/−1) 0.10 eV below HSE06's conduction-band bottom.", "At a charge of +1, it has 3 W at 2.22 Å, where Se had 3 W at 2.52 Å, and lies 0.5 Å off the site. At a charge of 0, with one unpaired electron and 76% of the atoms' spin on one W, it has 2 W at 2.15 Å, where Se had 3 W at 2.52 Å (of which 1 W is now 2.74 Å away), and lies 0.5 Å off the site.", "The remaining notes are on the crystal's structure and ground state.", "Only estimates put some other structures of this formula higher, so one may still be lower. They rest on stored DFT results in VASP's r²SCAN+rVV10, shifted by a fit to the scale of our DFT code's r²SCAN+rVV10. Only the shift depends on structures that a learned potential relaxed.", "At its size, the gap in r²SCAN+rVV10 is typically 20 to 40% too narrow, by our tests, and can be under half the real one."]}, "run_times": {"this_property": ["Our DFT code, r²SCAN DFPT permittivity and Born charges with their ground state (6 atoms, 225 k-points, further k-points of its own for the field's response): 11 s on 16 vCPUs (AMD EPYC).", "Our DFT code, RPA@r²SCAN dielectric matrix at one q-point with its ground state (6 atoms, 9 k-points, 1,043 empty bands, 150 eV screening cutoff): 8 s on 16 vCPUs (AMD EPYC).", "Our DFT code, DD-RSH-CAM single point, 2 runs (6 atoms, 225 k-points): 32 to 40 s each on 16 vCPUs (AMD EPYC).", "Our DFT code, DD-RSH-CAM's screened stand-in single point with band energies (6 atoms, 225 k-points, bands at 3 k-points): 79 s on 16 vCPUs (AMD EPYC).", "Our DFT code, r²SCAN single point, 2 runs (6 atoms): 6 s (98 k-points) and 8 s (432 k-points) on 4 vCPUs (AMD EPYC).", "Our DFT code, r²SCAN single point with band energies, 4 runs (6 atoms): from 5 s (225 k-points, bands at 4 k-points) to 11 s (98 k-points, bands at 96 k-points) on 4 vCPUs (AMD EPYC), summing to 30 s.", "Our DFT code, HSE06 single point with band energies (6 atoms, 225 k-points, bands at 4 k-points): 71 s on 16 vCPUs (Intel Xeon).", "Our DFT code, r²SCAN DFPT Γ-point phonons, permittivity and Born charges with their ground state (6 atoms, 225 k-points, further k-points of its own for the field's response): 32 s on 4 vCPUs (AMD EPYC 9R45).", "pydefect, finite-size charge corrections, 9 runs: 2 to 4 s each on 4 vCPUs (AMD EPYC), summing to 22 s.", "Its runs, timed or not, include those on the perfect crystal, and the semilocal search for the defect's structures."]}}